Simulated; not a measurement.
{"fragment": "MoO2I2", "formula": "MoO2I2", "covered_by": "H*, 12 in the cell, or 10.7 a nm²", "face": "Mo(110)", "about": "Part of a network of reactions for the thermal atomic layer deposition of Mo on itself. The slab was cut from the crystal at rev-vdW-DF2's lattice (a = 3.149 Å), and is 6.7 Å thick, with its lowest 50% of atoms held. In rev-vdW-DF2's tests of this slab with Cl, CO and an adatom, a finer k-mesh than the energies' moved an energy of adsorption by up to 0.03 eV (1.5%), a wider cell (where the site was the same) by 0.02 eV (0.8%), and more held layers by 0.02 eV (0.9%), where the percentages are of those energies' mean size. ", "method": "Plane-wave PAW DFT in our DFT code. rev-vdW-DF2 made the structures and vibrations, from starts that learned potentials proposed, and r²SCAN+rVV10, optB88-vdW and RPBE are single points on those structures. optB88-vdW is close kin to rev-vdW-DF2, so their agreement shows little. RPBE has no dispersion, so it binds large fragments too weakly, to the slab and to each other. A star marks what is adsorbed. Energies are electronic, with no zero-point energy unless they say so. PET-MAD ran with D3 dispersion. The slab is Mo64, with its lowest 32 atoms held, in a cell of 1.12 nm² by 25 Å, with a dipole correction. Its k-mesh is 2×2 shifted for structures and 3×3 for energies, which are extrapolated from a Gaussian smearing of 0.2 eV. Each energy had a search for lower electronic states. rev-vdW-DF2's also tested for a magnet, and the other methods have spin only where it found one. In a bond or a structure the slab's atoms are marked (s) and the layer's (l), and z is from the slab's highest atom under the layer alone. Atoms count as bonded within 1.22 times the sum of their covalent radii plus 0.1 Å, and hollows of different stacking aren't told apart. Wavenumbers are with the slab held still, so by the reduced mass the stretch of a bond to one of its atoms is too low, by up to about half where that atom is much the lighter. The layer is held still too, so the stretch of a heavy atom's bond to one of its light atoms can be several times too low. The layer's copies are spectators, and whatever the equation names is added to them. Every structure has that same count, which stay whole on the slab but are arranged anew, and its energy is taken against the layer alone, as its own search arranged it, which needn't be the lowest way. What is added can squeeze the spectators into the rest of a small cell, which can cost more than on a wide face at this coverage. Only a metal atom that is added, bare or in a complex, may bond to spectators, and not if one of its ligands is their like. Any other bond to one counts as another species, and so as another step. Whether such a layer would form, or last at a process's temperature, isn't tested here.", "the_layer_alone_in_rev-vdW-DF2": {"copies_by_their_bonds": {"H to 3 Mo": 12}}, "known_errors": ["Against 9 binding energies of H, O and small molecules on Ru, Rh and Ir, derived from measurements, the mean absolute error was 0.33 eV (29% of the mean size) in rev-vdW-DF2, 0.49 (43%) in r²SCAN+rVV10, 0.33 (29%) in optB88-vdW and 0.29 (25%) in RPBE. In rev-vdW-DF2, all of them were too strong. RPBE's error is mostly that of NH₃ and two alkanes, which it binds too weakly or not at all. In rev-vdW-DF2, 7 differences between them of over 0.2 eV (0.61 on average) were 25% off, and 100% had the right sign. So rev-vdW-DF2 missed our pass mark (0.2 eV and 25%, with differences under 50% off and 85% right in sign). Trends between faces are barely tested. No measured case had a halogen, a precursor or a large ligand, or was on Mo or a compound.", "In all 26 whole reactions that were checked against tabulated enthalpies (of metal halides, carbonyls and RuO₄), all four methods put the way from the gaseous precursor to the film too far uphill, by a mean 1.6 to 1.9 eV a molecule (47% to 57% of the mean size). Their spread doesn't show this error, and how it's shared among the steps is unknown.", "That check is of clean faces. Among spectators only two values were checked, water's binding among O on Ru and CO's barrier to burning among O on Rh (with 0.44 of a layer, against the measured 0.5), and the mean absolute error was 0.18 eV (20% of the mean size) in rev-vdW-DF2, 0.33 (37%) in r²SCAN+rVV10, 0.18 (21%) in optB88-vdW and 0.27 (30%) in RPBE. These are too few for a pass.", "A lower arrangement may exist. A fragment that is no step's reactant has seldom had such a start.", "Of 161 random states and tops on covered faces, a search twice as long from another seed found one lower by over 0.1 eV for 29 (18%), by 1.12 eV at most, and only a higher one for 25. It found one for 1 of the 2 that had none.", "In 14 random cases with no spin in the narrower cells, VASP's r²SCAN+rVV10 gave the saddles' heights over their two ends within 0.008 eV of this program's on average (1.0% of their mean size), and 0.04 eV at worst."], "search": "The learned potential PET-MAD relaxed 56 starts, and then 32 changes to the lowest. The starts brought the free molecule down onto the layer or into a hole in it, or took its poses from the clean face, so a lower form may lie behind a barrier. Some were set aside, as it broke up (12 starts). Another learned potential relaxed the lowest again. DFT relaxed 6 of the proposed structures. The given state is from one that was taken from the path of a step.", "reaction": "MoO2I2(g) → MoO2I2*", "its_energy_eV": {"covered": {"rev-vdW-DF2": -4.55, "r²SCAN+rVV10": -5.08, "optB88-vdW": -4.48, "RPBE": -2.39, "range": "2.69 eV, 65% of their mean size (0.60 eV without RPBE)", "signs": "agree"}, "clean": {"rev-vdW-DF2": -6.28, "r²SCAN+rVV10": -7.0, "optB88-vdW": -6.14, "RPBE": -4.01}}, "rise_from_the_clean_face_eV": {"rev-vdW-DF2": 1.73, "r²SCAN+rVV10": 1.93, "optB88-vdW": 1.66, "RPBE": 1.63, "range": "0.30 eV, 17% of their mean size (0.27 eV without RPBE)", "signs": "agree"}, "entrance": "PET-MAD pressed the molecule through the layer onto the slab and lifted it off in several ways, and DFT relaxed only the highest point of the lowest one or two, with the height of its centre held and springs that keep its bonds from stretching far, which can raise it. A point whose layer then moved by over 0.8 Å is passed over, so the easiest way in may be lower. It lay 2.0 Å from the slab, and at -1.19 eV against the free molecule in rev-vdW-DF2. So no clear barrier over the gas was seen, but the potential may hide one further in. In rev-vdW-DF2 it takes 1.1 eV/Å to hold it there, so it's on a steep slope, and the top lies elsewhere.", "in_rev-vdW-DF2": {"bonded": "Mo to 4 Mo; I to 3 Mo; O to 2 Mo; O to 3 Mo", "bonded_on_the_clean_face": "Mo to 4 Mo; I to 4 Mo (×2); O to 3 Mo (×2)", "bonds_to_the_slab_Å": {"Mo1–Mo(s)": [2.41, 2.74, 2.75, 3.3], "I2–Mo(s)": [2.82, 2.93, 3.39], "O4–Mo(s)": [2.05, 2.13], "O5–Mo(s)": [2.07, 2.1, 2.27]}, "own_bonds_Å": {"Mo1–I2": 3.05, "Mo1–I3": 2.67, "Mo1–O4": 1.96, "Mo1–O5": 2.12}, "bader_charge_e": -1.82, "bader_charges_e": {"Mo1": 1.0, "I2": -0.32, "I3": -0.4, "O4": -1.02, "O5": -1.08}, "work_function_eV": {"the_layer_alone": 4.84, "with_it": 5.09}, "wavenumbers_cm-1": "33 37 62 78 92 114 137 174 238 299 334 374 445 487 552", "to_the_nearest_spectators_Å": ["O4–H(l) 2.30", "O4–H(l) 2.65", "I2–H(l) 2.88"], "structure_Å": "Mo1 0.00 0.00 1.97; I2 3.00 -0.04 2.52; I3 -0.05 1.89 3.86; O4 -1.95 0.03 1.72; O5 -0.16 -2.03 1.39; Mo(s) 0.36 1.26 -0.06; Mo(s) 1.25 -1.40 -0.04; Mo(s) -2.45 1.22 0.13; Mo(s) -1.53 -1.23 0.06; Mo(s) 3.06 1.24 0.01; Mo(s) 3.92 -1.29 0.04; Mo(s) -0.56 -3.83 0.07; H(l) -4.16 0.25 1.11; H(l) -3.03 -2.29 1.04; H(l) 2.58 -2.42 0.95"}, "doubts": ["Some of these results are doubtful; see the notes after them."], "notes_on_the_results": {"doubts": ["On PET-MAD 12 of 56 starts of MoO2I2* broke up, so it may split where it reaches the slab, as most of those starts put it in a ready hole in the layer. Its state is only the lowest that stayed whole.", "On PET-MAD 109 of 112 starts of MoO2I2* on the clean face broke up, so it may split as it lands. Its state is only the lowest that stayed whole."]}, "run_times": ["a search for a fragment's layers with the learned potential PET-MAD (90 atoms): 822 s on 16 vCPUs (AMD EPYC).", "anneals by molecular dynamics, and relaxations with a learned potential, and not DFT (76 atoms): 95 s on one shared H100.", "relaxations with a learned potential, and not DFT, 2 runs (76 to 81 atoms): 1 s each on one shared H100.", "rev-vdW-DF2 relaxation of a slab in our DFT code, 10 runs (76 to 81 atoms): 32 to 421 s each on 16 vCPUs (AMD EPYC, Intel Xeon).", "rev-vdW-DF2 single point on a slab in our DFT code, with a search for lower electronic states, 6 runs (76 to 81 atoms): 19 to 984 s each on 16 vCPUs (AMD EPYC, Intel Xeon).", "a search for a fragment's poses with the learned potential PET-MAD (69 atoms): 658 s on 16 vCPUs (AMD EPYC).", "a search for a fragment's poses among spectators with the learned potential PET-MAD (81 atoms): 465 s on 16 vCPUs (AMD EPYC).", "r²SCAN+rVV10 single point on a slab in our DFT code, with a search for lower electronic states, 3 runs (76 to 81 atoms): 164 to 626 s each on 16 vCPUs (AMD EPYC).", "optB88-vdW single point on a slab in our DFT code, with a search for lower electronic states, 3 runs (76 to 81 atoms): 36 to 447 s each on 16 vCPUs (AMD EPYC).", "RPBE single point on a slab in our DFT code, with a search for lower electronic states, 3 runs (76 to 81 atoms): 33 to 404 s each on 16 vCPUs (AMD EPYC, Intel Xeon).", "rev-vdW-DF2 force constants of an adsorbate by finite differences in our DFT code (81 atoms): 390 s on 16 vCPUs (AMD EPYC).", "rev-vdW-DF2 relaxation with a molecule's height held in our DFT code, with the learned potential PET-MAD choosing the steps, 2 runs (81 atoms): 200 to 1,398 s each on 16 vCPUs (AMD EPYC, Intel Xeon)."]}